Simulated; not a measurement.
{"formula": "Co14IrPt", "space_group": "P4/mmm", "property": "relaxed structure and formation energy", "method": {"name": "r²SCAN", "program": "dft", "known_error": "On magnetic metals in our tests, it missed measured formation enthalpies by 0.08 eV per atom and volumes by 2% on average. Its competing phases and elements may have used any of our builds. Put on one zero, their energies agreed within 0.13 meV per atom in nine of ten, but about one magnetic run in fifty ended in another state."}, "notes": ["A learned potential took the relaxation's first steps, and DFT finished it. No distortion of lower symmetry was looked for, except any that an order of spins or orbitals brings, so the crystal may be unstable against one.", "The values with spin–orbit coupling rest on a further run, with no atom moved and the spins started along c. All the others leave it out.", "The hull is built from a list of measured and predicted phases of these elements, in the same method. Most of those were relaxed by a learned potential and then loosely by DFT, which in a few left the potential's cell as it was.", "In our tests the cohesive energies of 22 transition metals missed by 0.4 eV per atom on average, and a compound carries its elements' errors in proportion.", "The states at the Fermi level are averaged over about 0.1 eV.", "A label such as Co1 counts that element's sites, in the structure's order.", "The formation energy is relative to ferromagnetic fcc Co (lower in r²SCAN than its usual form), fcc Ir and fcc Pt.", "Our list of phases has no other structure of this formula, so none was compared.", "r²SCAN puts the magnetic metals Cr, Fe and Co too low in energy beside many of their compounds, so one that has been made can seem unstable, most of all where that element is among its competing phases. In our tests, the formation energies of CoSb, Co₂P, Zr₂Co, HfCo₂, FeGe, FeSi and Cr₃Si lay about 0.1 to 0.2 eV per atom above measured ones, but those of Pt's alloys with Cr or Fe (CrPt₃, FePt, FePt₃ and Fe₃Pt) lay about as far below.", "The magnetic orders were compared without spin–orbit coupling, which is strong on Ir, and can change which is lowest.", "r²SCAN can give a metal moments that are too large, or that the real one lacks, and can choose the wrong order."], "values": {"formation_energy_eV_per_atom": -0.005, "energy_above_hull_meV_per_atom": 25, "cohesive_energy_eV_per_atom": 4.94, "band_gap_eV": 0.0, "states_at_fermi_level_per_eV_per_atom": 0.75, "unenhanced_sommerfeld_coefficient_mJ_per_K2_per_mol_of_atoms": 1.76, "density_g_per_cm3": 10.96, "volume_Å3_per_atom": 11.48, "magnetic_order": "ferromagnetic", "kind_of_order_is_decided_in_this_method": true, "net_moment_μB_per_formula_unit": 27.97, "formation_energy_with_spin_orbit_eV_per_atom": -0.004, "band_gap_with_spin_orbit_eV": 0.0, "states_at_fermi_level_with_spin_orbit_per_eV_per_atom": 0.76, "dimensions_of_bonding": 3, "is_polar": false, "nearest_neighbours_Å": {"Co–Co": 2.47, "Co–Ir": 2.54, "Co–Pt": 2.54}, "neighbours": {"Co1, Co2 and Co4": "12 Co at 2.47 to 2.54 Å [cuboctahedron]", "Co3": "2 Ir at 2.54 Å, 2 Pt at 2.54 Å and 8 Co at 2.58 Å [cuboctahedron]", "Co5": "10 Co at 2.47 to 2.58 Å, 1 Ir at 2.58 Å and 1 Pt at 2.59 Å [cuboctahedron]", "Ir": "12 Co (4 at 2.54 and 8 at 2.58 Å) [cuboctahedron]", "Pt": "12 Co (4 at 2.54 and 8 at 2.59 Å) [cuboctahedron]"}, "shortest_distances_of_other_pairs_Å": {"Ir–Pt": 3.59}, "lowest_mixture_of_other_formulas": [{"formula": "Co", "share_of_atoms": 0.688}, {"formula": "Co3Pt", "space_group": "P6_3/mmc", "share_of_atoms": 0.25, "formation_energy_eV_per_atom": -0.117, "structure_is_from": "the Materials Project"}, {"formula": "Ir", "share_of_atoms": 0.062}], "energy_above_that_mixture_meV_per_atom": 25}, "structure": {"cell": {"a": 5.072, "c": 7.14}, "sites": [["Co", "1a", 0, 0, 0], ["Co", "1c", 0.5, 0.5, 0], ["Co", "2e", 0, 0.5, 0.5], ["Co", "2f", 0, 0.5, 0], ["Co", "8r", 0.2492, 0.2492, 0.2393], ["Ir", "1b", 0, 0, 0.5], ["Pt", "1d", 0.5, 0.5, 0.5]], "relaxed_in": "r²SCAN", "before_relaxation": {"source": "a calculated one from the Alexandria database", "space_group": "P4/mmm", "cell": {"a": 5.091, "c": 7.15}, "sites": [["Co", "1a", 0, 0, 0], ["Co", "1c", 0.5, 0.5, 0], ["Co", "2e", 0, 0.5, 0.5], ["Co", "2f", 0, 0.5, 0], ["Co", "8r", 0.2488, 0.2488, 0.2389], ["Ir", "1b", 0, 0, 0.5], ["Pt", "1d", 0.5, 0.5, 0.5]]}}, "run_times": {"relaxation_and_ground_state": ["The learned potential PET-OMat, first guess at the structure, which DFT may not use (16 atoms): 11 s on 4 vCPUs (AMD EPYC).", "r²SCAN single point, 28 runs (16 atoms): from 20 s (245 k-points, light settings) to 2.0 min (245 k-points, spin-polarised, light settings) on 4 vCPUs (Intel Xeon), summing to 26 min.", "r²SCAN single point, 3 runs (16 atoms, spin-polarised): from 41 s (1,210 k-points) to 1.9 min (245 k-points, light settings) on 16 vCPUs, summing to 3.6 min.", "r²SCAN relaxation, 3 runs (16 atoms, 216 k-points, spin-polarised): from 15 s (6 steps) to 34 s (2 steps) on 16 vCPUs, summing to 68 s.", "r²SCAN single point with band energies (16 atoms, 1,210 k-points, bands at 138 k-points, spin-polarised): 2.2 min on 16 vCPUs (Intel Xeon).", "r²SCAN single point with density of states (16 atoms, 108 k-points, 864-point k-mesh for the density of states, spin-polarised): 30 s on 16 vCPUs (Intel Xeon).", "r²SCAN+SOC single point with density of states (16 atoms, 108 k-points, 864-point k-mesh for the density of states): 1.7 min on 16 vCPUs (AMD EPYC).", "Together these used 4.2 vCPU-hours."]}}